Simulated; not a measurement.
{"series": "Core levels of the products of the adsorption of the compounds MF3 on bare monoclinic HfO₂(001)", "what_changes": "the central atom M", "about": "These values are gathered from the members' own records, and the series may have further members that aren't given here. A pair of members is compared in the methods that have both. The methods disagree on it if two put it in opposite orders, each by more than any stated margin, and it's otherwise too close to tell if one is within that margin. Signs are counted likewise. A percentage is null where the mean size is within the margin. Agreement between methods doesn't show that they're right.", "quantities": [{"quantity": "shift of the named atom's line from the free molecule's, in eV", "methods_and_checks": ["Plane-wave PAW DFT in VASP 6.6.1, as the difference of total energies with and without a core hole, corrected on a surface for the hole's periodic images. Each functional takes the same structure, which r²SCAN+rVV10 in our DFT code relaxed, mostly from a learned potential's proposal. Each element's binding energies are tied to one measured line, so the functionals' agreement on their size shows little, and it's their changes between members that test them. The runs have a frozen core, and on our test molecules r²SCAN's 2p shifts of Al, Si, P and S were on average 6 to 7% larger than all-electron PySCF's, by up to 0.6 eV, and some metals' were off by as large a share or more. A small shift whose initial- and final-state parts nearly cancel can be off by a larger one. A member with unlike atoms of an element gives the sort that its note names. Unless the quantity names an element, that atom can be of another element from one member to the next, as the one that binds comes first. Outside metals each face has its own zero, its vacuum level, so a change of binding energy between faces includes that of their potentials, and spectra wouldn't show it as it stands. Members can differ in their site and coverage, and their own records have the known errors."], "members": [{"member": "BF3", "note": "1s of B in BF2, bonded to 2 F, and to 2 O of the surface; counted from free BF3's B bonded to 3 F; its sort is unchecked against measurements", "r²SCAN": -3.7, "HSE06": -3.73, "PBEsol": -3.59}, {"member": "NF3", "note": "1s of F, bonded to 2 Hf of the surface; counted from free NF3's F bonded to N; its sort is unchecked against measurements", "r²SCAN": -4.23, "HSE06": -4.35, "PBEsol": -4.19}, {"member": "ClF3", "note": "2p3/2 of Cl in ClF, bonded to F, and to O of the surface; counted from free ClF3's Cl bonded to 3 F; its own record has a doubt; its sort is unchecked against measurements. Its energy was slow to settle, probably as electrons drifted into a level that the hole pulls down, so every functional's value may include some or all of that transfer.", "r²SCAN": -3.44, "HSE06": -3.32, "PBEsol": -3.39}], "agreement": {"margin": 0.1, "all methods": {"on_each_member's_sign": {"agree": 3, "disagree": 0}, "on_each_pair's_order": {"agree": 3, "disagree": 0}}, "HSE06 against r²SCAN": {"on_each_member's_sign": {"agree": 3, "disagree": 0}, "on_each_pair's_order": {"agree": 3, "disagree": 0}, "mean_difference": -0.01, "mean_absolute_difference_as_percent_of_the_mean_size": 2.4, "mean_absolute_difference_in_changes_between_members_as_percent_of_their_mean_size": 30.4}, "PBEsol against r²SCAN": {"on_each_member's_sign": {"agree": 3, "disagree": 0}, "on_each_pair's_order": {"agree": 3, "disagree": 0}, "mean_difference": 0.0667, "mean_absolute_difference_as_percent_of_the_mean_size": 1.8, "mean_absolute_difference_in_changes_between_members_as_percent_of_their_mean_size": 8.9}}}, {"quantity": "F 1s binding energy from the clean face's vacuum level, in eV", "methods_and_checks": ["Plane-wave PAW DFT in VASP 6.6.1, as the difference of total energies with and without a core hole, corrected on a surface for the hole's periodic images. Each functional takes the same structure, which r²SCAN+rVV10 in our DFT code relaxed, mostly from a learned potential's proposal. Each element's binding energies are tied to one measured line, so the functionals' agreement on their size shows little, and it's their changes between members that test them. The runs have a frozen core, and on our test molecules r²SCAN's 2p shifts of Al, Si, P and S were on average 6 to 7% larger than all-electron PySCF's, by up to 0.6 eV, and some metals' were off by as large a share or more. A small shift whose initial- and final-state parts nearly cancel can be off by a larger one. A member with unlike atoms of an element gives the sort that its note names. Unless the quantity names an element, that atom can be of another element from one member to the next, as the one that binds comes first. Outside metals each face has its own zero, its vacuum level, so a change of binding energy between faces includes that of their potentials, and spectra wouldn't show it as it stands. Members can differ in their site and coverage, and their own records have the known errors."], "members": [{"member": "BF3", "note": "1s of F, bonded to 2 Hf of the surface; its sort is unchecked against measurements", "r²SCAN": 690.5, "HSE06": 690.44, "PBEsol": 690.51}, {"member": "NF3", "note": "1s of F, bonded to 2 Hf of the surface; its sort is unchecked against measurements", "r²SCAN": 690.57, "HSE06": 690.5, "PBEsol": 690.58}, {"member": "ClF3", "note": "1s of F, bonded to 2 Hf of the surface; the mean of 1 at 690.44 and 1 at 691.20 in r²SCAN; its sort is unchecked against measurements", "r²SCAN": 690.82, "HSE06": 690.77, "PBEsol": 690.81}], "agreement": {"margin": 0.1, "all methods": {"on_each_member's_sign": {"agree": 3, "disagree": 0}, "on_each_pair's_order": {"agree": 2, "disagree": 0, "too_close_to_tell": 1}}, "HSE06 against r²SCAN": {"on_each_member's_sign": {"agree": 3, "disagree": 0}, "on_each_pair's_order": {"agree": 2, "disagree": 0, "too_close_to_tell": 1}, "mean_difference": -0.06, "mean_absolute_difference_as_percent_of_the_mean_size": 0.0, "mean_absolute_difference_in_changes_between_members_as_percent_of_their_mean_size": 6.2}, "PBEsol against r²SCAN": {"on_each_member's_sign": {"agree": 3, "disagree": 0}, "on_each_pair's_order": {"agree": 2, "disagree": 0, "too_close_to_tell": 1}, "mean_difference": 0.00333, "mean_absolute_difference_as_percent_of_the_mean_size": 0.0, "mean_absolute_difference_in_changes_between_members_as_percent_of_their_mean_size": 6.3}}}, {"quantity": "shift from the substrate's own line, of a surface atom that the species has changed, in eV", "methods_and_checks": ["Plane-wave PAW DFT in VASP 6.6.1, as the difference of total energies with and without a core hole, corrected on a surface for the hole's periodic images. Each functional takes the same structure, which r²SCAN+rVV10 in our DFT code relaxed, mostly from a learned potential's proposal. Each element's binding energies are tied to one measured line, so the functionals' agreement on their size shows little, and it's their changes between members that test them. The runs have a frozen core, and on our test molecules r²SCAN's 2p shifts of Al, Si, P and S were on average 6 to 7% larger than all-electron PySCF's, by up to 0.6 eV, and some metals' were off by as large a share or more. A small shift whose initial- and final-state parts nearly cancel can be off by a larger one. A member with unlike atoms of an element gives the sort that its note names. Unless the quantity names an element, that atom can be of another element from one member to the next, as the one that binds comes first. Outside metals each face has its own zero, its vacuum level, so a change of binding energy between faces includes that of their potentials, and spectra wouldn't show it as it stands. Members can differ in their site and coverage, and their own records have the known errors."], "members": [{"member": "BF3", "note": "4f7/2 of surface Hf bonded to 4 O, and to 2 F of the species; its sort is unchecked against measurements", "r²SCAN": 0.28, "HSE06": 0.29, "PBEsol": 0.29}, {"member": "NF3", "note": "4f7/2 of surface Hf bonded to 5 O, and to 2 F of the species; its sort is unchecked against measurements", "r²SCAN": 0.43, "HSE06": 0.43, "PBEsol": 0.42}, {"member": "ClF3", "note": "4f7/2 of surface Hf bonded to 5 O, and to F of the species; its sort is unchecked against measurements", "r²SCAN": 0.17, "HSE06": 0.18, "PBEsol": 0.19}], "agreement": {"margin": 0.1, "all methods": {"on_each_member's_sign": {"agree": 3, "disagree": 0}, "on_each_pair's_order": {"agree": 2, "disagree": 0, "too_close_to_tell": 1}}, "HSE06 against r²SCAN": {"on_each_member's_sign": {"agree": 3, "disagree": 0}, "on_each_pair's_order": {"agree": 3, "disagree": 0}, "mean_difference": 0.00667, "mean_absolute_difference_as_percent_of_the_mean_size": 2.3, "mean_absolute_difference_in_changes_between_members_as_percent_of_their_mean_size": 3.8}, "PBEsol against r²SCAN": {"on_each_member's_sign": {"agree": 3, "disagree": 0}, "on_each_pair's_order": {"agree": 2, "disagree": 0, "too_close_to_tell": 1}, "mean_difference": 0.00667, "mean_absolute_difference_as_percent_of_the_mean_size": 4.5, "mean_absolute_difference_in_changes_between_members_as_percent_of_their_mean_size": 11.5}}}]}